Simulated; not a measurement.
{"formula": "CaFe2Sb2(PO4)6", "space_group": "R-3", "property": "electric field gradients and quadrupole couplings", "method": {"name": "r²SCAN+U (U = 2.5 eV on Fe)", "program": "dft", "known_error": "In our tests on 74 crystals, none a known magnet or with a U, 83 quadrupole couplings lay typically 10% from the measured ones, but small ones can be far off, and in four salts with nearly degenerate d orbitals Fe's Mössbauer splittings were mostly 1.6 to 3 times too large."}, "notes": ["The gradients are for atoms at rest. Vzz is the tensor's principal value of largest size. A coupling is the size of eQVzz/h, for the isotope's tabulated quadrupole moment Q (Stone, IAEA, INDC(NDS)-0833, 2021). A site's number counts its element's sites in the structure's order.", "Spin–orbit coupling is left out, which can move the gradients at and beside Sb. In our tests it moved some heavy elements' by next to nothing, and Bi's in Bi₂Se₃ by over half.", "The gradients are those of the magnetic state, whose order, uneven filling of the orbitals or slight distortion can give a site a gradient or an asymmetry that the structure's symmetry forbids. Where it makes a site's atoms differ, the largest is given. An NQR line leaves out the hyperfine field of that order, which would split it.", "The remaining notes are on the crystal's structure and ground state.", "In our tests on oxides, the gap in r²SCAN with a U missed measured ones by 0.5 eV on average, and was about as often too wide as too narrow.", "r²SCAN+U can choose the wrong magnetic order, or give one to a crystal that really has none."], "values": {"sites": {"Ca": {"Vzz_1e21_V_per_m2": -5.26, "asymmetry": 0.0, "isotope": "43Ca", "quadrupole_coupling_size_MHz": 5.19, "highest_NQR_line_MHz": 1.11}, "Fe": {"Vzz_1e21_V_per_m2": -0.75, "asymmetry": 0.0}, "Sb": {"Vzz_1e21_V_per_m2": 0.78, "asymmetry": 0.0, "Vzz_axis": "along c", "isotope": "121Sb", "quadrupole_coupling_size_MHz": 10.2, "highest_NQR_line_MHz": 3.06}, "P": {"Vzz_1e21_V_per_m2": -3.4, "asymmetry": 0.76}, "O1": {"Vzz_1e21_V_per_m2": 10.3, "asymmetry": 0.15, "isotope": "17O", "quadrupole_coupling_size_MHz": 6.36, "highest_NQR_line_MHz": 1.9}, "O2": {"Vzz_1e21_V_per_m2": 8.97, "asymmetry": 0.49, "isotope": "17O", "quadrupole_coupling_size_MHz": 5.55, "highest_NQR_line_MHz": 1.6}, "O3": {"Vzz_1e21_V_per_m2": 12.4, "asymmetry": 0.44, "isotope": "17O", "quadrupole_coupling_size_MHz": 7.67, "highest_NQR_line_MHz": 2.22}, "O4": {"Vzz_1e21_V_per_m2": 13.5, "asymmetry": 0.29, "isotope": "17O", "quadrupole_coupling_size_MHz": 8.36, "highest_NQR_line_MHz": 2.47}}}, "structure": {"cell": {"a": 8.283, "c": 22.412}, "sites": [["Ca", "3a", 0, 0, 0], ["Fe", "6c", 0, 0, 0.147], ["Sb", "6c", 0, 0, 0.351], ["P", "18f", 0.0028, 0.2924, 0.7498], ["O", "18f", 0.0087, 0.8055, 0.1928], ["O", "18f", 0.0337, 0.1985, 0.0843], ["O", "18f", 0.0828, 0.2255, 0.6978], ["O", "18f", 0.0873, 0.2219, 0.4008]], "relaxed_in": "r²SCAN+U (U = 2.5 eV on Fe)", "starting_structure": "a calculated one from the Materials Project"}, "ground_state": {"method": "r²SCAN+U", "program": "dft", "energy_above_hull_meV_per_atom": 0, "magnetic_order": "antiferromagnetic"}, "notes_on_the_results": {"notes": ["By Löwdin's projections, Sb's p orbital along the axis of Vzz holds 0.55 electrons, and the two across it 0.55 each on average. These counts move charge from anions to cations, so they compare only between sites with like neighbours, and to about 0.03 electron. In our tests an imbalance of under 0.2 electron followed the gradient poorly."]}, "run_times": {"this_property": ["r²SCAN+U single point with electric field gradients (35 atoms, 98 k-points, spin-polarised): 51 s on 16 vCPUs (AMD EPYC).", "r²SCAN+U single point (35 atoms, 98 k-points, spin-polarised): 59 s on 16 vCPUs (AMD EPYC).", "Together these used 29 vCPU-minutes."]}}